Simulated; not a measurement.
{"formula": "(UO2)2(C2O4)(OH)2·2H2O", "space_group": "P-1", "property": "Bader charges", "method": {"name": "r²SCAN+rVV10, with Bader's analysis of the density", "program": "our DFT code", "known_error": "In our tests on over 100 crystals, our DFT code's and VASP's mean charges of an element differed by 0.01 e in the median, and by about 0.3 e at most, in perchlorates, where our DFT code's match a calculation with all the electrons."}, "notes": ["Sites are numbered by element in the order of the structure's list, and are given only where an element's atoms differ by 0.05 e or more.", "A Bader charge is not an oxidation state: in a salt it's usually smaller, and in an alloy it also counts how the atoms share the space.", "Our own script averages the atoms' charges, and gives any maximum of the density on a bond between two like atoms of a non-metal or metalloid to those atoms.", "The values leave out spin–orbit coupling.", "The remaining notes are on the crystal's structure and ground state.", "Where empty 5f levels set the gap, that in r²SCAN+rVV10 can be far narrower than a hybrid functional's, and we haven't tested it against measurement.", "With spin–orbit coupling a gap in r²SCAN+rVV10 is usually too narrow, so it needn't be nearer the real one than the gap without."], "structure": {"cell": {"a": 5.465, "b": 6.027, "c": 7.703, "alpha": 85.43, "beta": 90.59, "gamma": 83.55}, "sites": [["U", "2i", 0.1363, 0.1539, 0.297], ["H", "2i", 0.0304, 0.647, 0.3149], ["H", "2i", 0.1453, 0.3984, 0.8478], ["H", "2i", 0.2955, 0.7498, 0.4993], ["C", "2i", 0.476, 0.1156, 0.9511], ["O", "2i", 0.0221, 0.467, 0.7601], ["O", "2i", 0.1151, 0.9165, 0.8276], ["O", "2i", 0.1251, 0.8038, 0.4651], ["O", "2i", 0.3282, 0.2576, 0.0205], ["O", "2i", 0.3797, 0.2402, 0.4232], ["O", "2i", 0.4165, 0.854, 0.189]], "relaxed_in": "r²SCAN+rVV10", "starting_structure": "a measured one from the Crystallography Open Database"}, "values": {"mean_charges_e": {"U": 3.11, "H": 0.65, "C": 1.77, "O": -1.14}, "charges_of_unlike_sites_e": {"O1": -1.26, "O2": -0.91, "O3": -1.24, "O4": -1.24, "O5": -0.93, "O6": -1.23}, "mean_basin_volumes_Å3": {"U": 14.6, "H": 1.7, "C": 4.1, "O": 16.6}}, "ground_state": {"method": "r²SCAN+rVV10", "program": "our DFT code", "energy_above_hull_meV_per_atom": 43, "magnetic_order": "none"}, "run_times": {"this_property": ["Our DFT code, r²SCAN+rVV10 single point with Bader charges (22 atoms, 168 k-points): 22 s on 16 vCPUs (AMD EPYC)."]}}